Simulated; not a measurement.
{"formula": "Ti6ZnBi", "space_group": "P-6m2", "property": "magnetic ordering temperature, exchange couplings and magnons", "method": {"name": "r²SCAN linear response, with a classical Monte Carlo", "program": "The DFT code and UppASD 6.0.2"}, "notes": ["The spins are turned slightly, with all the electrons free to relax, and the energy is mapped on E = −Σ J e·e over pairs of unit vectors, so a positive J favours parallel spins.", "The model leaves out anisotropy, which can hold a collinear order against a small gain.", "The Curie–Weiss temperature is much rougher than an ordering temperature, and can have the wrong sign where couplings compete.", "A coupling's neighbours are the number of such pairs that an atom of its first site has, on average.", "An element's sites are numbered as they come in the structure.", "The values leave out spin–orbit coupling."], "caution": "Some of these results are doubtful; see the notes after them.", "structure": {"cell": {"a": 5.84, "c": 4.778}, "sites": [["Ti", "3j", 0.5053, 0.4947, 0], ["Ti", "3k", 0.8339, 0.1661, 0.5], ["Zn", "1a", 0, 0, 0], ["Bi", "1d", "1/3", "2/3", 0.5]], "relaxed_in": "r²SCAN", "starting_structure": "a calculated one from the Alexandria database"}, "values": {"curie_temperature_K": null, "mean_field_temperature_K": null, "curie_weiss_temperature_K": -294, "model_keeps_the_order": false, "magnon_bandwidth_meV": null, "mean_spins_with_what_they_induce_μB": {"Ti1": 0.73, "Ti2": 0.63}, "chief_couplings": [{"pair": "Ti1–Ti1", "distance_Å": 2.83, "neighbours": 2, "spins": "parallel", "J_meV": 10.0}, {"pair": "Ti1–Ti1", "distance_Å": 3.01, "neighbours": 2, "spins": "parallel", "J_meV": -7.8}, {"pair": "Ti1–Ti1", "distance_Å": 4.78, "neighbours": 2, "spins": "parallel", "J_meV": 4.3}, {"pair": "Ti2–Ti2", "distance_Å": 2.91, "neighbours": 2, "spins": "parallel", "J_meV": -9.2}, {"pair": "Ti2–Ti2", "distance_Å": 2.93, "neighbours": 2, "spins": "parallel", "J_meV": -0.42}, {"pair": "Ti1–Ti2", "distance_Å": 2.91, "neighbours": 4, "spins": "opposed", "J_meV": -3.8}, {"pair": "Ti1–Ti2", "distance_Å": 4.09, "neighbours": 2, "spins": "opposed", "J_meV": 1.7}, {"pair": "Ti1–Ti2", "distance_Å": 4.15, "neighbours": 4, "spins": "opposed", "J_meV": -7.6}]}, "ground_state": {"method": "r²SCAN", "program": "dft", "energy_above_hull_meV_per_atom": 57, "magnetic_order": "ferrimagnetic"}, "notes_on_the_results": {"notes": ["In this calculation it is a metal.", "All of one atom's couplings add up to: Ti1 +46.7, Ti2 +25.8 meV. In such a sum each counts as positive where it favours this order. The model fades them out between 12 and 24 Å, and each sum is of the faded ones, though the chief couplings are given whole. In the model, parallel spins lie 57 meV per spin above this order, with the structure held.", "Cooled in UppASD, the model ends in a spiral or canted state, 4.1 meV per spin below this order. That gain is 18.5% of the cooled state's energy. In that state the Ti1–Ti2 pairs at 2.91 Å that are opposed in this order have a mean cosine of −0.04, and the Ti1–Ti1 pairs at 3.01 Å that are parallel in this order have a mean cosine of −0.37.", "In a classical Monte Carlo (UppASD) the cooled state orders at 101 K, against 188 K in mean field. Since that state isn't the collinear order that was calculated, neither of its temperatures is given as a value. Couplings from small turns may not hold so far from the calculated order, so they suggest only that turning some spins would lower it. Moments this small change their size as they turn, which the model leaves out, so the temperatures may be wrong by a factor of two or more. In a ferrimagnet the Curie–Weiss temperature describes only the susceptibility far above the transition, and says little about the transition itself.", "The response is on a k-mesh of 891 points, with a smearing of 0.1 eV.", "A metal's distant couplings converge slowly. In our test on 142 metals of up to 16 atoms, by the force theorem, a k-mesh 1.5 times as fine, with the couplings faded out by 36 Å, changed the mean-field temperature by a median 1%. It changed those stiffnesses and magnon speeds that we would give as values by a median 3%, and one in ten by over 14%, and it reversed the order's stability against small turns in 9 of the metals.", "The remaining notes are on the crystal's structure and ground state.", "DFT often gives a metal weak moments that the real one lacks, so this one's may not be real."]}, "run_times": {"this_property": ["r²SCAN single point (8 atoms, 150 k-points, spin-polarised, light settings): 16 s on 4 vCPUs (Intel Xeon).", "r²SCAN single point with exchange couplings (8 atoms, 891 k-points, spin-polarised): 37 min on 16 vCPUs (Intel Xeon).", "UppASD, classical Heisenberg Monte Carlo temperature scan with the model's ground state (6 spins and 7,434 couplings per cell, supercells of some thousands of spins): 13 min on 4 vCPUs (AMD EPYC).", "Together these used 11 vCPU-hours."]}}